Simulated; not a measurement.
{"formula": "Y2Pt4Al3Ge", "space_group": "P-4m2", "property": "relaxed structure and formation energy", "method": {"name": "r²SCAN", "program": "our DFT code", "known_error": "On alloys and other crystals with few anions or none in our tests, it missed measured formation enthalpies by 0.05 eV per atom and volumes by 1.5% on average. Its competing phases and elements may have used any of our builds. Put on one zero, their energies agreed within 0.13 meV per atom in nine of ten, but about one magnetic run in fifty ended in another state."}, "notes": ["A learned potential took the relaxation's first steps, and DFT finished it. No distortion of lower symmetry was looked for, except any that an order of spins or orbitals brings, so the crystal may be unstable against one.", "The values with spin–orbit coupling rest on a further run, with no atom moved. All the others leave it out. In our tests on six compounds, our DFT code and VASP differed by 0.01 eV per atom on average in the coupling's effect on the formation energy.", "The hull is built from a list of measured and predicted phases of these elements, in the same method. Most of those were relaxed by a learned potential and then loosely by DFT, which in a few left the potential's cell as it was.", "In our tests the cohesive energies of 22 transition metals missed by 0.4 eV per atom on average, and a compound carries its elements' errors in proportion.", "The states at the Fermi level are averaged over about 0.1 eV.", "A label such as Pt1 counts that element's sites, in the structure's order.", "The formation energy is relative to hcp Y (ferromagnetic in r²SCAN, unlike the real metal; the moments lower that metal by about 40 meV per Y atom), fcc Pt, fcc Al and diamond Ge.", "Our list of phases has no other structure of this formula, so none was compared."], "structure": {"cell": {"a": 4.15, "c": 10.535}, "sites": [["Y", "2g", 0, 0.5, 0.2558], ["Pt", "1a", 0, 0, 0], ["Pt", "1b", 0.5, 0.5, 0], ["Pt", "2g", 0, 0.5, 0.637], ["Al", "1c", 0.5, 0.5, 0.5], ["Al", "2g", 0, 0.5, 0.8677], ["Ge", "1d", 0, 0, 0.5]], "relaxed_in": "r²SCAN", "before_relaxation": {"source": "a calculated one from the Alexandria database", "space_group": "P-4m2", "cell": {"a": 4.161, "c": 10.676}, "sites": [["Y", "2g", 0, 0.5, 0.2562], ["Pt", "1a", 0, 0, 0], ["Pt", "1b", 0.5, 0.5, 0], ["Pt", "2g", 0, 0.5, 0.6379], ["Al", "1c", 0.5, 0.5, 0.5], ["Al", "2g", 0, 0.5, 0.8672], ["Ge", "1d", 0, 0, 0.5]]}}, "values": {"formation_energy_eV_per_atom": -1.153, "energy_above_hull_meV_per_atom": 55, "cohesive_energy_eV_per_atom": 5.71, "band_gap_eV": 0.0, "states_at_fermi_level_per_eV_per_atom": 0.33, "unenhanced_sommerfeld_coefficient_mJ_per_K2_per_mol_of_atoms": 0.77, "density_g_per_cm3": 10.18, "volume_Å3_per_atom": 18.14, "magnetic_order": "none", "formation_energy_with_spin_orbit_eV_per_atom": -1.138, "band_gap_with_spin_orbit_eV": 0.0, "states_at_fermi_level_with_spin_orbit_per_eV_per_atom": 0.33, "dimensions_of_bonding": 3, "is_polar": false, "nearest_neighbours_Å": {"Pt–Al": 2.43, "Pt–Ge": 2.53, "Y–Pt": 3.14}, "neighbours": {"Y": "8 Pt (4 at 3.14 and 4 at 3.40 Å), 6 Al (4 at 3.21 and 2 at 3.31 Å) and 2 Ge at 3.31 Å", "Pt1 and Pt2": "4 Al at 2.50 Å, 4 Pt at 2.93 Å and 4 Y at 3.40 Å [distorted cuboctahedron]", "Pt3": "3 Al (1 at 2.43 and 2 at 2.53 Å), 2 Ge at 2.53 Å and 4 Y at 3.14 Å", "Al1": "4 Pt at 2.53 Å, 4 Ge at 2.93 Å and 4 Y at 3.31 Å [distorted cuboctahedron]", "Al2": "5 Pt (1 at 2.43 and 4 at 2.50 Å) and 4 Y at 3.21 Å", "Ge": "4 Pt at 2.53 Å, 4 Al at 2.93 Å and 4 Y at 3.31 Å [distorted cuboctahedron]"}, "lowest_mixture_of_other_formulas": [{"formula": "YPt3Al2", "space_group": "P6_3/mmc", "share_of_atoms": 0.3, "formation_energy_eV_per_atom": -1.257, "structure_is_from": "OQMD"}, {"formula": "YPtGe", "space_group": "Pmmn", "share_of_atoms": 0.3, "formation_energy_eV_per_atom": -1.237, "structure_is_by_analogy": true}, {"formula": "Y3Pt5Al6", "space_group": "Immm", "share_of_atoms": 0.233, "formation_energy_eV_per_atom": -1.199, "structure_is_from": "our own calculations"}, {"formula": "Pt2Al3", "space_group": "P-3m1", "share_of_atoms": 0.167, "formation_energy_eV_per_atom": -1.083, "structure_is_from": "the Materials Project"}], "energy_above_that_mixture_meV_per_atom": 55}, "notes_on_the_results": {"notes": ["No lower state came from starting with parallel or opposed spins. The first, coarse run had moments, which died in the relaxation."]}, "run_times": {"relaxation_and_ground_state": ["The learned potential PET-MAD, first guess at the structure, which DFT may not use (10 atoms): 13 s on 4 vCPUs (AMD EPYC).", "Our DFT code, r²SCAN single point, 9 runs (10 atoms): from 11 s (196 k-points, light settings) to 25 s (196 k-points, spin-polarised, light settings) on 4 vCPUs (AMD EPYC), summing to 2.8 min.", "Our DFT code, r²SCAN single point, 3 runs (20 atoms, spin-polarised, light settings): from 13 s (98 k-points) to 27 s (128 k-points) on 16 vCPUs (AMD EPYC), summing to 59 s.", "Our DFT code, r²SCAN relaxation, 2 runs (10 atoms, 200 k-points, spin-polarised, 6 steps): 18 to 20 s each on 16 vCPUs (AMD EPYC).", "Our DFT code, r²SCAN single point with band energies (10 atoms, 256 k-points, bands at 126 k-points): 13 s on 16 vCPUs (AMD EPYC).", "Our DFT code, r²SCAN single point with density of states (10 atoms, 147 k-points, 1,176-point k-mesh for the density of states): 19 s on 4 vCPUs (AMD EPYC).", "Our DFT code, r²SCAN+SOC single point with density of states (10 atoms, 147 k-points, 1,176-point k-mesh for the density of states): 25 s on 16 vCPUs (AMD EPYC).", "Together these used 49 vCPU-minutes."]}}